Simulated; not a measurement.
{"formula": "Dy2ZnS4", "space_group": "Pnma", "property": "point defect", "of": {"defect": "interstitial H"}, "method": {"name": "r²SCAN supercell at one k-point, searched from several starting structures in PBEsol, corrected for its size, and set against HSE06's band edges", "program": "VASP 6.6.1, with our DFT code for the band edges and the permittivity, and pydefect 0.10.1 for the correction", "known_error": "Hydrogen's levels were 0.07 eV from measured ones on average in eight semiconductors, though in wide gaps it came out deep where a shallow state is also seen; formation energies were 0.5 eV off for Schottky and Frenkel pairs, nearly all in halides, and a like calculation of neutral oxygen vacancies was 0.8 eV off."}, "notes": ["Charges from +1 to −1 were calculated, in a supercell of 56 atoms whose images lie 10.1 Å apart. There, at one mean-value k-point, away from Γ, VASP relaxed eleven defect structures with PBEsol, and then, with r²SCAN, the best at each charge that the defect held. A relaxation stops, often at its first step in the second functional, once it is predicted to gain under 4 meV more in the first or 8 meV in the second, and that gain is counted. One that runs out of steps may have up to 50 meV left. The size correction (after Kumagai and Oba) uses a static permittivity of 12.2 to 14.8 by axis.", "Aligned by the mean electrostatic potential, HSE06's valence-band top lies 0.38 eV below r²SCAN's, and its conduction-band bottom 0.19 eV above r²SCAN's, whose gap is 2.75 eV with the supercell's settings. The 4f electrons of Dy are held in the core, so any band edge, level or trapping that they would bring is left out. Unless it is said below, a deep level stays put while those edges move, so its depth changes by that edge's shift.", "Only its likeliest places were calculated, so a lower one may have been missed. Only the nearest neighbours are listed, so longer bonds may be left out. HSE06 often makes so wide a gap too narrow, by a few tenths of an eV or, in the widest, by over 2 eV, so levels may lie further from one edge or both than is given, and one just inside the true gap may be missed. The edges' error also passes into the formation energies of charged states, and of those with a shallow or localised carrier.", "The remaining notes are on the crystal's structure and ground state.", "Dy is calculated as trivalent, with its 4f electrons held in the core, so their moment and levels are left out. Its PAW file is pslibrary's, regenerated with an added f projector that was set by agreement with VASP.", "The gap in r²SCAN is usually too narrow, but the 4f levels that are left out, above all Pr's and Tb's, can really lie inside a wide gap, and make the real one narrower still."], "caution": "Some of these results are doubtful; see the notes after them.", "values": {"host_band_gap_eV": 3.32, "stable_charges": [1, -1], "further_charges_may_be_stable": true, "transition_levels": [{"charges": "+1/-1", "above_valence_band_eV": 1.99, "below_conduction_band_eV": 1.33}], "formation_energy_with_fermi_level_at_valence_band_top_eV": {"+1": -0.26, "-1": 3.73}, "formation_energy_with_fermi_level_in_mid_gap_eV": 1.4, "growth_for_these_energies": {"favours_the_defect": "most", "chemical_potentials_from_elements_at_0_K_eV": {"H": -0.71}, "in_equilibrium_with": ["H₂ gas at 1000 K and 1 bar"]}}, "structure": {"cell": {"a": 13.49, "b": 7.879, "c": 6.301}, "sites": [["Dy", "4a", 0, 0, 0], ["Dy", "4c", 0.2336, 0.25, 0.4939], ["Zn", "4c", 0.4081, 0.25, 0.911], ["S", "4c", 0.069, 0.25, 0.7419], ["S", "4c", 0.4098, 0.25, 0.2731], ["S", "8d", 0.1681, 0.5154, 0.2454]], "relaxed_in": "r²SCAN", "starting_structure": "a calculated one from the Materials Project"}, "ground_state": {"method": "r²SCAN", "program": "our DFT code", "energy_above_hull_meV_per_atom": 19, "magnetic_order_without_4f_moments": "none"}, "notes_on_the_results": {"notes": ["The level (+1/−1) is where those two charges cross, but the charge 0 may be stable between them, since the search for a trapped electron found only one that has at most a quarter of its orbital on any one atom, and whose depth this method can't give. The charge of −1 may not be stable at all, since the state at a charge of 0 may lie lower.", "At a charge of +1, it has 1 S at 1.34 Å. At a charge of −1, it has 3 Dy at 2.24 to 2.32 Å and 3 S at 2.72 Å.", "These further numbers aren't settled. A state at a charge of 0 isn't counted, since a carrier might trap itself more deeply. If it is counted, then by r²SCAN's own states, at +1, 0 and −1, the metastable (+1/0) lies 0.33 eV below the conduction-band bottom. At a charge of 0 the search for a trapped electron found one that is bound by 0.05 eV, but only 22% of it lies on its leading atom. The distortion that traps the electron costs 0.58 eV, so that its light would peak at 2.69 eV.", "H₂ is taken as no richer than at 1000 K and 1 bar, and all else is at 0 K. Steam and hydrogen's other gaseous compounds are counted only as solids at 0 K, so in a crystal that hydrogen reduces easily the true formation energy is higher. With the Fermi level less than 0.26 eV above the valence-band top its energy is below zero, so it would form until it had pushed the Fermi level back.", "The remaining notes are on the crystal's structure and ground state.", "Learned potentials relaxed some other structures of this formula and put them higher, and DFT didn't calculate them, so one may still be lower."]}, "run_times": {"this_property": ["Our DFT code, r²SCAN single point (28 atoms, 18 k-points): 33 s on 4 vCPUs (Intel Xeon).", "Our DFT code, HSE06 single point (28 atoms, 18 k-points): 2.7 min on 32 vCPUs (Intel Xeon).", "Our DFT code, r²SCAN single point with band energies (28 atoms, 32 k-points, bands at 4 k-points): 10 s on 16 vCPUs (AMD EPYC).", "Our DFT code, r²SCAN DFPT Γ-point phonons, permittivity and Born charges with their ground state (28 atoms, 24 k-points, 192-point k-mesh for the field's response in a reduced basis): 13 min on 16 vCPUs (AMD EPYC).", "pydefect, finite-size charge corrections, 15 runs: 3 s each on 4 vCPUs (AMD EPYC), summing to 45 s.", "Its runs, timed or not, include those on the perfect crystal, and any on an element, but not those behind its hull of competing phases."]}}